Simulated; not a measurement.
{"formula": "RbZnAlAs2", "space_group": "Cmme", "property": "Bader charges", "method": {"name": "r²SCAN+rVV10, with Bader's analysis of the density", "program": "our DFT code", "known_error": "In our tests on over 100 crystals, our DFT code's and VASP's mean charges of an element differed by 0.01 e in the median, and by about 0.3 e at most, in perchlorates, where our DFT code's match a calculation with all the electrons."}, "notes": ["A Bader charge is not an oxidation state: in a salt it's usually smaller, and in an alloy it also counts how the atoms share the space.", "Our own script averages the atoms' charges, and gives any maximum of the density on a bond between two like atoms of a non-metal or metalloid to those atoms.", "The remaining notes are on the crystal's structure and ground state.", "The gap in r²SCAN+rVV10 is typically 20 to 30% too narrow, by our tests."], "structure": {"cell": {"a": 6.069, "b": 14.369, "c": 6.093}, "sites": [["Rb", "4g", 0, 0.25, 0.2371], ["Zn", "4c", 0, 0, 0], ["Al", "4b", 0.25, 0, 0.5], ["As", "8m", 0, 0.1052, 0.7134]], "relaxed_in": "r²SCAN+rVV10", "starting_structure": "a calculated one from the Alexandria database"}, "values": {"mean_charges_e": {"Rb": 0.8, "Zn": 0.39, "Al": 2.02, "As": -1.61}, "mean_basin_volumes_Å3": {"Rb": 29.1, "Zn": 18.9, "Al": 7.5, "As": 38.7}}, "ground_state": {"method": "r²SCAN+rVV10", "program": "our DFT code", "energy_above_hull_meV_per_atom": 46, "magnetic_order": "none"}, "run_times": {"this_property": ["Our DFT code, r²SCAN+rVV10 single point with Bader charges (10 atoms, 144 k-points): 33 s on 4 vCPUs (Intel Xeon)."]}}